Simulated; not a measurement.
{"formula": "Ba2Mg12Ga7", "space_group": "P-3", "property": "plasma frequency and Fermi velocity", "method": {"name": "r²SCAN", "program": "The DFT code and BoltzTraP2 26.3.1", "known_error": "In our tests on 28 metals, its plasma frequencies missed the measured ones by 13% in the median and were mostly too high, most of all in the magnets Fe and FeSn, at 1.7 and 2.6 times the measured."}, "notes": ["BoltzTraP2 interpolated the bands from 1703 irreducible k-points. The sums over the Fermi surface are at 300 K, without spin–orbit coupling. The plasma frequency is Drude's, unscreened. All electrons are taken to have one mean free path λ, which isn't calculated. Correlations that make electrons heavier are left out."], "values": {"plasma_frequency_eV": 3.06, "rms_fermi_velocity_1e5_m_per_s": 4.24, "resistivity_times_mean_free_path_1e-16_ohm_m2": 24.2, "lowest_plasma_frequency_eV": 2.49, "highest_plasma_frequency_eV": 3.97, "resistivity_times_mean_free_path_along_best_axis_1e-16_ohm_m2": 15.2, "resistivity_times_mean_free_path_along_worst_axis_1e-16_ohm_m2": 34.4}, "structure": {"cell": {"a": 11.244, "c": 4.473}, "sites": [["Ba", "2d", "1/3", "2/3", 0.2461], ["Mg", "6g", 0.0491, 0.4291, 0.7491], ["Mg", "6g", 0.1174, 0.2624, 0.2504], ["Ga", "1a", 0, 0, 0], ["Ga", "6g", 0.1151, 0.7083, 0.7479]], "relaxed_in": "r²SCAN", "starting_structure": "a calculated one from the Alexandria database"}, "ground_state": {"method": "r²SCAN", "program": "dft", "energy_above_hull_meV_per_atom": 21, "magnetic_order": "none"}, "notes_on_the_results": {"notes": ["The plasma frequency is 2.49 eV in the ab plane and 3.97 along c, with a root mean square of 3.06. On their own k-mesh, these sums have 0.46 states per eV and atom at the Fermi level.", "The resistivity times λ is 34.4 × 10⁻¹⁶ Ω m² in the ab plane and 15.2 along c, with a harmonic mean of 24.2."]}, "run_times": {"this_property": ["r²SCAN single point with band energies, 9 runs (21 atoms, 84 k-points): from 8 s (bands at 38 k-points) to 2.5 min (bands at 1,703 k-points) on 16 vCPUs (AMD EPYC), summing to 8.8 min.", "BoltzTraP2, band interpolation and Boltzmann transport, 5 runs (21 atoms): from 3 s (10 bands, 38 irreducible k-points) to 16 s (11 bands, 1,703 irreducible k-points) on 4 vCPUs (AMD EPYC), summing to 30 s.", "Together these used 2.4 vCPU-hours."]}}